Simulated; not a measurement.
{"title": "Li dissolved in Ti", "series": ["Guests in Ti, between the sites", "Guests in Ti, on the host's site", "Li in elemental metals, between the sites", "Li in elemental metals, on the host's site"], "method": "Plane-wave PAW DFT in our DFT code, in a neutral periodic cell of the ideal crystal, of fixed size, at 0 K, with no zero-point energy or spin–orbit coupling. The learned potential PET-OMat-S 1.0 proposed starting structures, and gives none of the values. r²SCAN relaxed them with quicker settings: a 2×2×2 k-mesh, a smearing of 0.2 eV, coarser grids, larger cores for a host's late metals, and plane waves that fade out around 390 eV. r²SCAN's energies are single points at those structures, on a 6×6×5 mesh (interpolated from a coarser one) with that cutoff at 390 eV and a search for lower electronic and magnetic states, and are extrapolated from a smearing of 0.1 eV to none. PBEsol, RPBE and optB86b-vdW gave single points on the coarse mesh, with spin only where r²SCAN has moments and with those structures stretched to each one's own lattice, and take r²SCAN's correction for the mesh.", "definitions": "A solution energy is that of putting one guest atom in the crystal, and is positive where that costs energy. The guest comes from body-centred cubic Li. A removed host atom joins the host. A relaxation volume is by how much the defect would swell the crystal at a fixed shape (which the bulk modulus also assumes), from the cell's pressure. The strain energy is roughly what that swelling would take off the solution energy, and hasn't been taken off. A route's highest saddle includes the making of any vacancy, and so is its activation energy in equilibrium, along its easiest direction. Routes and sites that aren't listed aren't compared, and may be lower.", "known_errors": "These solution energies haven't been checked against measurements. Fast diffusers' activation energies in Ti and Zr were on average 24% off the measured ones. That misses our mark for the values. In metals, solutes' activation energies by vacancies were on average 6% off the measured ones, and their differences 74%. That misses our mark for the differences. In tests, a final mesh 1.6 times as dense moved 9 solution energies by 0.03 eV on average (0.9% of their size, and 0.06 eV at most). Cells of twice the size moved 15 solution energies by 0.05 eV on average (1.4% of their size, and 0.19 eV at most). VASP in our DFT code's place moved 9 solution energies by 0.01 eV on average (0.3% of their size, and 0.03 eV at most).", "doubts": ["Some of these results are doubtful; see the notes after them."], "host": {"name": "Ti", "structure": "hexagonal close-packed", "space_group": "P6_3/mmc (194)", "r²SCAN lattice constants, Å": [2.936, 2.936, 4.639], "r²SCAN bulk modulus, GPa": 117, "supercell": "96 sites, at least 11.74 Å from their images"}, "sites": {"on the Ti site": {"solution energy, eV": {"r²SCAN": 0.99, "PBEsol": 0.92, "RPBE": 0.85, "optB86b-vdW": 0.92}, "agreement": "r²SCAN, PBEsol, RPBE and optB86b-vdW put it from 0.85 to 0.99 eV, a spread of 14% of r²SCAN's value.", "in r²SCAN": {"guest's nearest atoms' distances, Å": {"Ti": [2.87, 2.87, 2.87, 2.87, 2.88, 2.88, 2.94, 2.94, 2.94, 2.94, 2.94, 2.94]}, "guest's moment, μB": 0.0, "relaxation volume, Å³": -1.8, "those distances in the perfect crystal, Å": {"Ti": [2.87, 2.87, 2.87, 2.87, 2.87, 2.87, 2.94, 2.94, 2.94, 2.94, 2.94, 2.94]}, "guest's distance from the site, Å": 0.0, "largest move of a host atom, Å": 0.07, "strain energy of the fixed cell, eV": 0.0, "atoms around the guest (x y z from it, Å)": "Ti -1.48 -0.85 -2.31; Ti -1.48 -0.86 2.31; Ti 0.00 1.71 2.31; Ti 0.00 1.71 -2.31; Ti 1.48 -0.85 2.31; Ti 1.48 -0.86 -2.31; Ti 1.44 -2.57 0.00; Ti 2.94 0.04 0.00; Ti 1.50 2.53 0.00; Ti -1.44 -2.57 0.00; Ti -1.51 2.53 0.00; Ti -2.94 0.04 0.00"}}, "added, as an interstitial": {"solution energy, eV": {"r²SCAN": 2.77, "PBEsol": 2.7, "RPBE": 2.73, "optB86b-vdW": 2.74}, "agreement": "r²SCAN, PBEsol, RPBE and optB86b-vdW put it from 2.70 to 2.77 eV, a spread of 3% of r²SCAN's value.", "in r²SCAN": {"form": "The guest lies off the sites, 1.74 Å from the nearest.", "guest's nearest atoms' distances, Å": {"Ti": [2.16, 2.16, 2.16, 2.68, 2.68, 2.68]}, "guest's moment, μB": 0.0, "relaxation volume, Å³": 12.9, "atoms around the guest (x y z from it, Å)": "Ti 1.81 -1.05 -0.53; Ti 0.00 2.10 -0.53; Ti -1.82 -1.05 -0.53; Ti 1.49 0.86 2.06; Ti -1.49 0.86 2.06; Ti 0.00 -1.72 2.06; Ti 1.47 0.85 -2.66; Ti 0.00 -1.70 -2.66; Ti -1.48 0.85 -2.66; Ti 2.90 1.67 -0.33; Ti 0.00 -3.35 -0.33; Ti -2.90 1.67 -0.33", "strain energy of the fixed cell, eV": 0.04}}}, "compared": {"lowest of these sites": {"r²SCAN": "Ti site", "PBEsol": "Ti site", "RPBE": "Ti site", "optB86b-vdW": "Ti site"}, "each route's highest saddle over the guest on its lowest site, eV": {"as an interstitial": {"r²SCAN": 1.99, "PBEsol": 2.02, "RPBE": 2.02, "optB86b-vdW": 2.01}, "by vacancies": {"r²SCAN": 2.74, "PBEsol": 2.6, "RPBE": 2.54, "optB86b-vdW": 2.58}}, "lowest of these routes": {"r²SCAN": "as an interstitial", "PBEsol": "as an interstitial", "RPBE": "as an interstitial", "optB86b-vdW": "as an interstitial"}}, "notes_on_the_results": {"doubts": ["The route as an interstitial has doubts, which its own record lists.", "The route by vacancies has doubts, which its own record lists."]}, "run_times": ["r²SCAN relaxation of the perfect supercell, in our DFT code (96 atoms): 96 s on 16 vCPUs (AMD EPYC).", "r²SCAN single points at the full cutoff, on the fine mesh with a search for lower electronic states, and on the coarse mesh, in our DFT code, 6 runs (96 to 97 atoms): 514 to 3,923 s each on 16 vCPUs (AMD EPYC, Intel Xeon).", "single points in PBEsol, RPBE, optB86b-vdW, in our DFT code, 3 runs (96 to 97 atoms): 118 to 1,304 s each on 8 vCPUs (AMD EPYC).", "relaxations of a reference crystal or molecule in each functional, in our DFT code, 4 runs (2 atoms): 6 to 13 s each on 8 vCPUs (AMD EPYC).", "a search for single sites' forms with the learned potential PET-OMat-S 1.0, which only proposes structures (96 atoms): 31 s on 4 vCPUs (AMD EPYC).", "r²SCAN relaxations of one site, in our DFT code (96 atoms): 124 s on 8 vCPUs (Intel Xeon).", "a search for forms and paths with the learned potential PET-OMat-S 1.0, which only proposes structures (97 atoms): 201 s on 8 vCPUs (Intel Xeon).", "a stretch of the search for the lowest path, which is many r²SCAN relaxations and elastic bands, in our DFT code, 8 runs (97 atoms): 1 to 5,852 s each on 16 vCPUs (AMD EPYC, AMD EPYC 9755, Intel Xeon)."]}